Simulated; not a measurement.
{"formula": "Ru4AlGe3", "space_group": "P4/mmm", "property": "plasma frequency and Fermi velocity", "method": {"name": "r²SCAN", "program": "The DFT code and BoltzTraP2 26.3.1", "known_error": "In our tests on 28 metals, its plasma frequencies missed the measured ones by 13% in the median and were mostly too high, most of all in the magnets Fe and FeSn, at 1.7 and 2.6 times the measured."}, "notes": ["BoltzTraP2 interpolated the bands from 16400 irreducible k-points. The sums over the Fermi surface are at 300 K, without spin–orbit coupling. The plasma frequency is Drude's, unscreened. All electrons are taken to have one mean free path λ, which isn't calculated. Correlations that make electrons heavier are left out."], "values": {"plasma_frequency_eV": 6.01, "rms_fermi_velocity_1e5_m_per_s": 9.09, "resistivity_times_mean_free_path_1e-16_ohm_m2": 12.8, "lowest_plasma_frequency_eV": 5.27, "highest_plasma_frequency_eV": 6.35, "resistivity_times_mean_free_path_along_best_axis_1e-16_ohm_m2": 11.6, "resistivity_times_mean_free_path_along_worst_axis_1e-16_ohm_m2": 15.9}, "structure": {"cell": {"a": 3.001, "c": 11.982}, "sites": [["Ru", "2g", 0, 0, 0.1278], ["Ru", "2g", 0, 0, 0.3752], ["Al", "1c", 0.5, 0.5, 0], ["Ge", "1d", 0.5, 0.5, 0.5], ["Ge", "2h", 0.5, 0.5, 0.2447]], "relaxed_in": "r²SCAN", "starting_structure": "a calculated one from the Alexandria database"}, "ground_state": {"method": "r²SCAN", "program": "dft", "energy_above_hull_meV_per_atom": 20, "magnetic_order": "none"}, "notes_on_the_results": {"notes": ["The plasma frequency is 6.35 eV in the ab plane and 5.27 along c, with a root mean square of 6.01. On their own k-mesh, these sums have 0.23 states per eV and atom at the Fermi level.", "The resistivity times λ is 11.6 × 10⁻¹⁶ Ω m² in the ab plane and 15.9 along c, with a harmonic mean of 12.8."]}, "run_times": {"this_property": ["r²SCAN single point with band energies, 2 runs (8 atoms, 392 k-points): 15 s (bands at 84 k-points) and 16 s (bands at 198 k-points) on 4 vCPUs (AMD EPYC).", "r²SCAN single point with band energies, 24 runs (8 atoms, 392 k-points): from 8 s (bands at 459 k-points) to 28 s (bands at 1,823 k-points) on 16 vCPUs, summing to 7.6 min.", "BoltzTraP2, band interpolation and Boltzmann transport, 5 runs (8 atoms, 7 bands): from 14 s (198 irreducible k-points) to 72 s (2,976 irreducible k-points) on 4 vCPUs (Intel Xeon), summing to 2.3 min.", "BoltzTraP2, band interpolation and Boltzmann transport, 2 runs (8 atoms, 7 bands): 6.4 min (7,920 irreducible k-points) and 28 min (16,400 irreducible k-points) on 32 vCPUs.", "Together these used 20 vCPU-hours."]}}